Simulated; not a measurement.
{"series": "on several surfaces: Si(nPr)(OMe)₃ binds at X–H and loses nPr as C₃H₈", "what_changes": "the surface", "about": "These values are gathered from the members' own records, and the series may have further members that aren't given here. A pair of members is compared in the methods that have both. The methods disagree on it if two put it in opposite orders, each by more than any stated margin, and it's otherwise too close to tell if one is within that margin. Signs are counted likewise. A percentage is null where the mean size is within the margin. Agreement between methods doesn't show that they're right.", "quantities": [{"quantity": "the barrier from the lowest earlier minimum on the surface to the saddle, in eV", "methods_and_checks": ["Plane-wave PAW DFT on slabs in the DFT code, with no zero-point terms. A learned potential proposed the structures, r²SCAN+rVV10 converged them, and any other method is a single point on those. This sort of step missed our check against measurements. Against 4 measured apparent activation energies, of silanes with silica's OH and of water with Al–CH₃, with zero-point terms added, r²SCAN+rVV10 was off by 0.27 eV on average (31% of their mean size), and too low in 2. On the same structures the error was 0.26 eV (30%) in HSE06-D3(BJ), 0.28 eV (33%) in rev-vdW-DF2, 0.48 eV (56%) in RPBE. Of 5 differences over 0.3 eV between those cases, r²SCAN+rVV10 had the right sign in 3, and was off by 0.45 eV (55%) on average. One reference was measured in supercritical CO₂, and one is our slope through two measured rates. No barrier of a metal precursor, or on a nitride, was checked. As a rough test of energies, one molecule's ligand exchanges in r²SCAN+rVV10 released this share of a whole cycle's measured heat, which includes the film's condensation: 72% for Al₂O₃. RPBE has no dispersion term, so can put a state that dispersion binds, as it does a large adsorbed molecule, far too high. The methods' agreement is therefore also counted without it. A value “on a cluster” is a hybrid's on the slab, corrected to the named method on a cluster that is cut from it, and so isn't independent of that hybrid's."], "members": [{"member": "amorphous SiO₂ with 4.1 OH per nm²", "note": "It lies at whichever site of one amorphous patch its own search chose, so a difference from another member can be that of their sites.", "r²SCAN+rVV10": 2.11, "CCSD(T) on a cluster": 2.4, "HSE06-D3(BJ)": 2.33, "rev-vdW-DF2": 2.16, "RPBE": 2.39, "ωB97M-V": 2.34}, {"member": "α-cristobalite SiO₂(101) with 4.9 single silanols per nm²", "note": "Its own record lists a doubt.", "r²SCAN+rVV10": 2.04, "CCSD(T) on a cluster": 2.29, "HSE06-D3(BJ)": 2.14, "rev-vdW-DF2": 2.02, "RPBE": 2.06, "ωB97M-V": 2.23}], "agreement": {"margin": 0.03, "all methods but CCSD(T) on a cluster and RPBE": {"on_each_member's_sign": {"agree": 2, "disagree": 0}, "on_each_pair's_order": {"agree": 1, "disagree": 0}}, "all methods": {"on_each_member's_sign": {"agree": 2, "disagree": 0}, "on_each_pair's_order": {"agree": 1, "disagree": 0}}, "HSE06-D3(BJ) against r²SCAN+rVV10": {"on_each_member's_sign": {"agree": 2, "disagree": 0}, "on_each_pair's_order": {"agree": 1, "disagree": 0}, "mean_difference": 0.16, "mean_absolute_difference_as_percent_of_the_mean_size": 7.7, "mean_absolute_difference_in_changes_between_members_as_percent_of_their_mean_size": 171.4}, "rev-vdW-DF2 against r²SCAN+rVV10": {"on_each_member's_sign": {"agree": 2, "disagree": 0}, "on_each_pair's_order": {"agree": 1, "disagree": 0}, "mean_difference": 0.015, "mean_absolute_difference_as_percent_of_the_mean_size": 1.7, "mean_absolute_difference_in_changes_between_members_as_percent_of_their_mean_size": 100.0}, "ωB97M-V against r²SCAN+rVV10": {"on_each_member's_sign": {"agree": 2, "disagree": 0}, "on_each_pair's_order": {"agree": 1, "disagree": 0}, "mean_difference": 0.21, "mean_absolute_difference_as_percent_of_the_mean_size": 10.1, "mean_absolute_difference_in_changes_between_members_as_percent_of_their_mean_size": 57.1}, "CCSD(T) on a cluster against r²SCAN+rVV10": {"on_each_member's_sign": {"agree": 2, "disagree": 0}, "on_each_pair's_order": {"agree": 1, "disagree": 0}, "mean_difference": 0.27, "mean_absolute_difference_as_percent_of_the_mean_size": 13.0, "mean_absolute_difference_in_changes_between_members_as_percent_of_their_mean_size": 57.1}, "RPBE against r²SCAN+rVV10": {"on_each_member's_sign": {"agree": 2, "disagree": 0}, "on_each_pair's_order": {"agree": 1, "disagree": 0}, "mean_difference": 0.15, "mean_absolute_difference_as_percent_of_the_mean_size": 7.2, "mean_absolute_difference_in_changes_between_members_as_percent_of_their_mean_size": 371.4}}}, {"quantity": "the largest rise on the whole way from the reactants to the products, any desorption included, in eV", "methods_and_checks": ["Plane-wave PAW DFT on slabs in the DFT code, with no zero-point terms. A learned potential proposed the structures, r²SCAN+rVV10 converged them, and any other method is a single point on those. This sort of step missed our check against measurements. Against 4 measured apparent activation energies, of silanes with silica's OH and of water with Al–CH₃, with zero-point terms added, r²SCAN+rVV10 was off by 0.27 eV on average (31% of their mean size), and too low in 2. On the same structures the error was 0.26 eV (30%) in HSE06-D3(BJ), 0.28 eV (33%) in rev-vdW-DF2, 0.48 eV (56%) in RPBE. Of 5 differences over 0.3 eV between those cases, r²SCAN+rVV10 had the right sign in 3, and was off by 0.45 eV (55%) on average. One reference was measured in supercritical CO₂, and one is our slope through two measured rates. No barrier of a metal precursor, or on a nitride, was checked. As a rough test of energies, one molecule's ligand exchanges in r²SCAN+rVV10 released this share of a whole cycle's measured heat, which includes the film's condensation: 72% for Al₂O₃. RPBE has no dispersion term, so can put a state that dispersion binds, as it does a large adsorbed molecule, far too high. The methods' agreement is therefore also counted without it. A value “on a cluster” is a hybrid's on the slab, corrected to the named method on a cluster that is cut from it, and so isn't independent of that hybrid's."], "members": [{"member": "amorphous SiO₂ with 4.1 OH per nm²", "note": "It lies at whichever site of one amorphous patch its own search chose, so a difference from another member can be that of their sites.", "r²SCAN+rVV10": 2.11, "CCSD(T) on a cluster": 2.4, "HSE06-D3(BJ)": 2.33, "rev-vdW-DF2": 2.16, "RPBE": 2.44, "ωB97M-V": 2.34}, {"member": "α-cristobalite SiO₂(101) with 4.9 single silanols per nm²", "note": "Its own record lists a doubt.", "r²SCAN+rVV10": 2.04, "CCSD(T) on a cluster": 2.29, "HSE06-D3(BJ)": 2.14, "rev-vdW-DF2": 2.02, "RPBE": 2.06, "ωB97M-V": 2.23}], "agreement": {"margin": 0.03, "all methods but CCSD(T) on a cluster and RPBE": {"on_each_member's_sign": {"agree": 2, "disagree": 0}, "on_each_pair's_order": {"agree": 1, "disagree": 0}}, "all methods": {"on_each_member's_sign": {"agree": 2, "disagree": 0}, "on_each_pair's_order": {"agree": 1, "disagree": 0}}, "HSE06-D3(BJ) against r²SCAN+rVV10": {"on_each_member's_sign": {"agree": 2, "disagree": 0}, "on_each_pair's_order": {"agree": 1, "disagree": 0}, "mean_difference": 0.16, "mean_absolute_difference_as_percent_of_the_mean_size": 7.7, "mean_absolute_difference_in_changes_between_members_as_percent_of_their_mean_size": 171.4}, "rev-vdW-DF2 against r²SCAN+rVV10": {"on_each_member's_sign": {"agree": 2, "disagree": 0}, "on_each_pair's_order": {"agree": 1, "disagree": 0}, "mean_difference": 0.015, "mean_absolute_difference_as_percent_of_the_mean_size": 1.7, "mean_absolute_difference_in_changes_between_members_as_percent_of_their_mean_size": 100.0}, "ωB97M-V against r²SCAN+rVV10": {"on_each_member's_sign": {"agree": 2, "disagree": 0}, "on_each_pair's_order": {"agree": 1, "disagree": 0}, "mean_difference": 0.21, "mean_absolute_difference_as_percent_of_the_mean_size": 10.1, "mean_absolute_difference_in_changes_between_members_as_percent_of_their_mean_size": 57.1}, "CCSD(T) on a cluster against r²SCAN+rVV10": {"on_each_member's_sign": {"agree": 2, "disagree": 0}, "on_each_pair's_order": {"agree": 1, "disagree": 0}, "mean_difference": 0.27, "mean_absolute_difference_as_percent_of_the_mean_size": 13.0, "mean_absolute_difference_in_changes_between_members_as_percent_of_their_mean_size": 57.1}, "RPBE against r²SCAN+rVV10": {"on_each_member's_sign": {"agree": 2, "disagree": 0}, "on_each_pair's_order": {"agree": 1, "disagree": 0}, "mean_difference": 0.175, "mean_absolute_difference_as_percent_of_the_mean_size": 8.4, "mean_absolute_difference_in_changes_between_members_as_percent_of_their_mean_size": 442.9}}}, {"quantity": "the saddle's energy from the gas, in eV", "methods_and_checks": ["Plane-wave PAW DFT on slabs in the DFT code, with no zero-point terms. A learned potential proposed the structures, r²SCAN+rVV10 converged them, and any other method is a single point on those. This sort of step missed our check against measurements. Against 4 measured apparent activation energies, of silanes with silica's OH and of water with Al–CH₃, with zero-point terms added, r²SCAN+rVV10 was off by 0.27 eV on average (31% of their mean size), and too low in 2. On the same structures the error was 0.26 eV (30%) in HSE06-D3(BJ), 0.28 eV (33%) in rev-vdW-DF2, 0.48 eV (56%) in RPBE. Of 5 differences over 0.3 eV between those cases, r²SCAN+rVV10 had the right sign in 3, and was off by 0.45 eV (55%) on average. One reference was measured in supercritical CO₂, and one is our slope through two measured rates. No barrier of a metal precursor, or on a nitride, was checked. As a rough test of energies, one molecule's ligand exchanges in r²SCAN+rVV10 released this share of a whole cycle's measured heat, which includes the film's condensation: 72% for Al₂O₃. RPBE has no dispersion term, so can put a state that dispersion binds, as it does a large adsorbed molecule, far too high. The methods' agreement is therefore also counted without it. A value “on a cluster” is a hybrid's on the slab, corrected to the named method on a cluster that is cut from it, and so isn't independent of that hybrid's."], "members": [{"member": "amorphous SiO₂ with 4.1 OH per nm²", "note": "It lies at whichever site of one amorphous patch its own search chose, so a difference from another member can be that of their sites.", "r²SCAN+rVV10": 0.7, "CCSD(T) on a cluster": 0.94, "HSE06-D3(BJ)": 0.79, "rev-vdW-DF2": 0.81, "RPBE": 2.44, "ωB97M-V": 0.88}, {"member": "α-cristobalite SiO₂(101) with 4.9 single silanols per nm²", "note": "Its own record lists a doubt.", "r²SCAN+rVV10": 0.89, "CCSD(T) on a cluster": 1.12, "HSE06-D3(BJ)": 0.95, "rev-vdW-DF2": 0.97, "RPBE": 2.06, "ωB97M-V": 1.07}], "agreement": {"margin": 0.03, "all methods but CCSD(T) on a cluster and RPBE": {"on_each_member's_sign": {"agree": 2, "disagree": 0}, "on_each_pair's_order": {"agree": 1, "disagree": 0}}, "all methods": {"on_each_member's_sign": {"agree": 2, "disagree": 0}, "on_each_pair's_order": {"agree": 0, "disagree": 1}}, "HSE06-D3(BJ) against r²SCAN+rVV10": {"on_each_member's_sign": {"agree": 2, "disagree": 0}, "on_each_pair's_order": {"agree": 1, "disagree": 0}, "mean_difference": 0.075, "mean_absolute_difference_as_percent_of_the_mean_size": 9.4, "mean_absolute_difference_in_changes_between_members_as_percent_of_their_mean_size": 15.8}, "rev-vdW-DF2 against r²SCAN+rVV10": {"on_each_member's_sign": {"agree": 2, "disagree": 0}, "on_each_pair's_order": {"agree": 1, "disagree": 0}, "mean_difference": 0.095, "mean_absolute_difference_as_percent_of_the_mean_size": 11.9, "mean_absolute_difference_in_changes_between_members_as_percent_of_their_mean_size": 15.8}, "ωB97M-V against r²SCAN+rVV10": {"on_each_member's_sign": {"agree": 2, "disagree": 0}, "on_each_pair's_order": {"agree": 1, "disagree": 0}, "mean_difference": 0.18, "mean_absolute_difference_as_percent_of_the_mean_size": 22.6, "mean_absolute_difference_in_changes_between_members_as_percent_of_their_mean_size": 0.0}, "CCSD(T) on a cluster against r²SCAN+rVV10": {"on_each_member's_sign": {"agree": 2, "disagree": 0}, "on_each_pair's_order": {"agree": 1, "disagree": 0}, "mean_difference": 0.235, "mean_absolute_difference_as_percent_of_the_mean_size": 29.6, "mean_absolute_difference_in_changes_between_members_as_percent_of_their_mean_size": 5.3}, "RPBE against r²SCAN+rVV10": {"on_each_member's_sign": {"agree": 2, "disagree": 0}, "on_each_pair's_order": {"agree": 0, "disagree": 1}, "mean_difference": 1.46, "mean_absolute_difference_as_percent_of_the_mean_size": 183.0, "mean_absolute_difference_in_changes_between_members_as_percent_of_their_mean_size": 300.0}}}, {"quantity": "the adsorption energy, in eV", "methods_and_checks": ["Plane-wave PAW DFT on slabs in the DFT code, with no zero-point terms. A learned potential proposed the structures, r²SCAN+rVV10 converged them, and any other method is a single point on those. This sort of step missed our check against measurements. Against 4 measured apparent activation energies, of silanes with silica's OH and of water with Al–CH₃, with zero-point terms added, r²SCAN+rVV10 was off by 0.27 eV on average (31% of their mean size), and too low in 2. On the same structures the error was 0.26 eV (30%) in HSE06-D3(BJ), 0.28 eV (33%) in rev-vdW-DF2, 0.48 eV (56%) in RPBE. Of 5 differences over 0.3 eV between those cases, r²SCAN+rVV10 had the right sign in 3, and was off by 0.45 eV (55%) on average. One reference was measured in supercritical CO₂, and one is our slope through two measured rates. No barrier of a metal precursor, or on a nitride, was checked. As a rough test of energies, one molecule's ligand exchanges in r²SCAN+rVV10 released this share of a whole cycle's measured heat, which includes the film's condensation: 72% for Al₂O₃. RPBE has no dispersion term, so can put a state that dispersion binds, as it does a large adsorbed molecule, far too high. The methods' agreement is therefore also counted without it. A value “on a cluster” is a hybrid's on the slab, corrected to the named method on a cluster that is cut from it, and so isn't independent of that hybrid's."], "members": [{"member": "amorphous SiO₂ with 4.1 OH per nm²", "note": "It lies at whichever site of one amorphous patch its own search chose, so a difference from another member can be that of their sites.", "r²SCAN+rVV10": -1.41, "CCSD(T) on a cluster": -1.46, "HSE06-D3(BJ)": -1.53, "rev-vdW-DF2": -1.35, "RPBE": 0.05, "ωB97M-V": -1.45}, {"member": "α-cristobalite SiO₂(101) with 4.9 single silanols per nm²", "note": "Its own record lists a doubt.", "r²SCAN+rVV10": -1.16, "CCSD(T) on a cluster": -1.17, "HSE06-D3(BJ)": -1.19, "rev-vdW-DF2": -1.05, "RPBE": 0.01, "ωB97M-V": -1.16}], "agreement": {"margin": 0.03, "all methods but CCSD(T) on a cluster and RPBE": {"on_each_member's_sign": {"agree": 2, "disagree": 0}, "on_each_pair's_order": {"agree": 1, "disagree": 0}}, "all methods": {"on_each_member's_sign": {"agree": 0, "disagree": 1, "too_close_to_tell": 1}, "on_each_pair's_order": {"agree": 0, "disagree": 1}}, "HSE06-D3(BJ) against r²SCAN+rVV10": {"on_each_member's_sign": {"agree": 2, "disagree": 0}, "on_each_pair's_order": {"agree": 1, "disagree": 0}, "mean_difference": -0.075, "mean_absolute_difference_as_percent_of_the_mean_size": 5.8, "mean_absolute_difference_in_changes_between_members_as_percent_of_their_mean_size": 36.0}, "rev-vdW-DF2 against r²SCAN+rVV10": {"on_each_member's_sign": {"agree": 2, "disagree": 0}, "on_each_pair's_order": {"agree": 1, "disagree": 0}, "mean_difference": 0.085, "mean_absolute_difference_as_percent_of_the_mean_size": 6.6, "mean_absolute_difference_in_changes_between_members_as_percent_of_their_mean_size": 20.0}, "ωB97M-V against r²SCAN+rVV10": {"on_each_member's_sign": {"agree": 2, "disagree": 0}, "on_each_pair's_order": {"agree": 1, "disagree": 0}, "mean_difference": -0.02, "mean_absolute_difference_as_percent_of_the_mean_size": 1.6, "mean_absolute_difference_in_changes_between_members_as_percent_of_their_mean_size": 16.0}, "CCSD(T) on a cluster against r²SCAN+rVV10": {"on_each_member's_sign": {"agree": 2, "disagree": 0}, "on_each_pair's_order": {"agree": 1, "disagree": 0}, "mean_difference": -0.03, "mean_absolute_difference_as_percent_of_the_mean_size": 2.3, "mean_absolute_difference_in_changes_between_members_as_percent_of_their_mean_size": 16.0}, "RPBE against r²SCAN+rVV10": {"on_each_member's_sign": {"agree": 0, "disagree": 1, "too_close_to_tell": 1}, "on_each_pair's_order": {"agree": 0, "disagree": 1}, "mean_difference": 1.31, "mean_absolute_difference_as_percent_of_the_mean_size": 102.3, "mean_absolute_difference_in_changes_between_members_as_percent_of_their_mean_size": 116.0}}}, {"quantity": "the reaction energy, in eV", "methods_and_checks": ["Plane-wave PAW DFT on slabs in the DFT code, with no zero-point terms. A learned potential proposed the structures, r²SCAN+rVV10 converged them, and any other method is a single point on those. This sort of step missed our check against measurements. Against 4 measured apparent activation energies, of silanes with silica's OH and of water with Al–CH₃, with zero-point terms added, r²SCAN+rVV10 was off by 0.27 eV on average (31% of their mean size), and too low in 2. On the same structures the error was 0.26 eV (30%) in HSE06-D3(BJ), 0.28 eV (33%) in rev-vdW-DF2, 0.48 eV (56%) in RPBE. Of 5 differences over 0.3 eV between those cases, r²SCAN+rVV10 had the right sign in 3, and was off by 0.45 eV (55%) on average. One reference was measured in supercritical CO₂, and one is our slope through two measured rates. No barrier of a metal precursor, or on a nitride, was checked. As a rough test of energies, one molecule's ligand exchanges in r²SCAN+rVV10 released this share of a whole cycle's measured heat, which includes the film's condensation: 72% for Al₂O₃. RPBE has no dispersion term, so can put a state that dispersion binds, as it does a large adsorbed molecule, far too high. The methods' agreement is therefore also counted without it. A value “on a cluster” is a hybrid's on the slab, corrected to the named method on a cluster that is cut from it, and so isn't independent of that hybrid's."], "members": [{"member": "amorphous SiO₂ with 4.1 OH per nm²", "note": "In RPBE another of its products lies lower. It lies at whichever site of one amorphous patch its own search chose, so a difference from another member can be that of their sites.", "r²SCAN+rVV10": -2.18, "HSE06-D3(BJ)": -2.19, "rev-vdW-DF2": -2.03, "RPBE": -1.33, "ωB97M-V": -2.17}, {"member": "α-cristobalite SiO₂(101) with 4.9 single silanols per nm²", "note": "Its own record lists a doubt.", "r²SCAN+rVV10": -2.12, "HSE06-D3(BJ)": -2.13, "rev-vdW-DF2": -1.96, "RPBE": -1.38, "ωB97M-V": -2.1}], "agreement": {"margin": 0.03, "all methods but RPBE": {"on_each_member's_sign": {"agree": 2, "disagree": 0}, "on_each_pair's_order": {"agree": 1, "disagree": 0}}, "all methods": {"on_each_member's_sign": {"agree": 2, "disagree": 0}, "on_each_pair's_order": {"agree": 0, "disagree": 1}}, "HSE06-D3(BJ) against r²SCAN+rVV10": {"on_each_member's_sign": {"agree": 2, "disagree": 0}, "on_each_pair's_order": {"agree": 1, "disagree": 0}, "mean_difference": -0.01, "mean_absolute_difference_as_percent_of_the_mean_size": 0.5, "mean_absolute_difference_in_changes_between_members_as_percent_of_their_mean_size": 0.0}, "rev-vdW-DF2 against r²SCAN+rVV10": {"on_each_member's_sign": {"agree": 2, "disagree": 0}, "on_each_pair's_order": {"agree": 1, "disagree": 0}, "mean_difference": 0.155, "mean_absolute_difference_as_percent_of_the_mean_size": 7.2, "mean_absolute_difference_in_changes_between_members_as_percent_of_their_mean_size": 16.7}, "ωB97M-V against r²SCAN+rVV10": {"on_each_member's_sign": {"agree": 2, "disagree": 0}, "on_each_pair's_order": {"agree": 1, "disagree": 0}, "mean_difference": 0.015, "mean_absolute_difference_as_percent_of_the_mean_size": 0.7, "mean_absolute_difference_in_changes_between_members_as_percent_of_their_mean_size": 16.7}, "RPBE against r²SCAN+rVV10": {"on_each_member's_sign": {"agree": 2, "disagree": 0}, "on_each_pair's_order": {"agree": 0, "disagree": 1}, "mean_difference": 0.795, "mean_absolute_difference_as_percent_of_the_mean_size": 37.0, "mean_absolute_difference_in_changes_between_members_as_percent_of_their_mean_size": 183.3}}}]}